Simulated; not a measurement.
{"formula": "Ho2ScIn3Te6", "space_group": "C2/m", "property": "relaxed structure and formation energy", "method": {"name": "r²SCAN+rVV10", "program": "our DFT code"}, "notes": ["A learned potential took the relaxation's first steps, and DFT finished it. No distortion of lower symmetry was looked for, except any that an order of spins or orbitals brings, so the crystal may be unstable against one.", "The values with spin–orbit coupling rest on a further run, with no atom moved. All the others leave it out. In our tests on six compounds, our DFT code and VASP differed by 0.01 eV per atom on average in the coupling's effect on the formation energy. The coupling's change in the states at the Fermi level is from a coarse mesh of k-points, which in our tests left it up to 0.06 per eV per atom off.", "The hull is built from a list of measured and predicted phases of these elements, in the same method. Most of those were relaxed by a learned potential and then loosely by DFT, which in a few left the potential's cell as it was.", "The states at the Fermi level are averaged over about 0.1 eV.", "A label such as In1 counts that element's sites, in the structure's order.", "Our list of phases has no other structure of this formula, so none was compared.", "Ho is calculated as trivalent, with its 4f electrons held in the core, so their moment and levels are left out. Its PAW file is pslibrary's, regenerated with an added f projector that was set by agreement with VASP.", "Holding 4f in the core leaves false steps in formation energy from one lanthanide to the next. The energy above the hull mostly cancels these steps. A frozen 4f shell overstates the lanthanides' contraction.", "Its values with spin–orbit coupling are our DFT code's without it, plus the changes that VASP finds in r²SCAN, since our DFT code can't add it with our PAW files that hold 4f electrons in the core."], "structure": {"cell": {"a": 7.45, "b": 12.893, "c": 8.356, "beta": 107.27}, "sites": [["Ho", "4g", 0, 0.3339, 0], ["Sc", "2a", 0, 0, 0], ["In", "2d", 0, 0.5, 0.5], ["In", "4h", 0, 0.1702, 0.5], ["Te", "4i", 0.2505, 0, 0.7803], ["Te", "8j", 0.2336, 0.1618, 0.2156]], "relaxed_in": "r²SCAN+rVV10", "before_relaxation": {"source": "a calculated one from the Alexandria database", "space_group": "C2/m", "cell": {"a": 7.525, "b": 13.027, "c": 8.452, "beta": 107.26}, "sites": [["Ho", "4g", 0, 0.334, 0], ["Sc", "2a", 0, 0, 0], ["In", "2d", 0, 0.5, 0.5], ["In", "4h", 0, 0.1706, 0.5], ["Te", "4i", 0.2505, 0, 0.7823], ["Te", "8j", 0.2326, 0.1616, 0.2138]]}}, "values": {"formation_energy_eV_per_atom": -1.078, "energy_above_hull_meV_per_atom": 25, "band_gap_eV": 0.0, "states_at_fermi_level_per_eV_per_atom": 0.05, "unenhanced_sommerfeld_coefficient_mJ_per_K2_per_mol_of_atoms": 0.12, "density_g_per_cm3": 6.43, "volume_Å3_per_atom": 31.94, "magnetic_order_without_4f_moments": "none", "formation_energy_with_spin_orbit_eV_per_atom": -1.063, "band_gap_with_spin_orbit_eV": 0.0, "states_at_fermi_level_with_spin_orbit_per_eV_per_atom": 0.06, "dimensions_of_bonding": 3, "is_polar": false, "nearest_neighbours_Å": {"Sc–Te": 2.96, "Ho–Te": 3.05, "In–Te": 3.34}, "neighbours": {"Ho": "6 Te (2 at 3.05 and 4 at 3.06 Å) [HoTe₆ octahedron]", "Sc": "6 Te (4 at 2.96 and 2 at 2.98 Å) [ScTe₆ octahedron]", "In1": "6 Te (4 at 3.34 and 2 at 3.39 Å) [InTe₆ octahedron, angles 77 to 103°]", "In2": "6 Te (2 at 3.34, 2 at 3.35 and 2 at 3.39 Å) [InTe₆ octahedron, angles 77 to 102°]", "Te1": "1 Sc at 2.98 Å, 2 Ho at 3.06 Å and 3 In (2 at 3.35 and 1 at 3.39 Å)", "Te2": "1 Sc at 2.96 Å, 2 Ho at 3.05 and 3.06 Å and 3 In (2 at 3.34 and 1 at 3.39 Å)"}, "lowest_mixture_of_other_formulas": [{"formula": "Ho2Te3", "space_group": "Fddd", "share_of_atoms": 0.417, "formation_energy_eV_per_atom": -1.662, "structure_is_from": "the Materials Project"}, {"formula": "In4Te3", "space_group": "Pnnm", "share_of_atoms": 0.292, "formation_energy_eV_per_atom": -0.377, "structure_is_from": "the Materials Project"}, {"formula": "Sc2Te3", "space_group": "Fddd", "share_of_atoms": 0.208, "formation_energy_eV_per_atom": -1.442, "structure_is_from": "the Materials Project"}, {"formula": "In", "share_of_atoms": 0.083}], "energy_above_that_mixture_meV_per_atom": 25}, "notes_on_the_results": {"notes": ["Through its 6 Te, Ho shares edges with 3 Ho, 3 Sc and 6 In, and corners with 6 In. Through its 6 Te, Sc shares edges with 6 Ho and 6 In, and corners with 6 In. Through its 6 Te, each In shares edges with 4 Ho, 2 Sc and 6 In, and corners with 4 Ho and 2 Sc.", "The formation energy is relative to hcp Ho (taken without spin, though weak 5d moments would lower that metal by about 20 meV per atom in r²SCAN with 4f frozen), hcp Sc (ferromagnetic in r²SCAN+rVV10, unlike the real metal; the moments lower that metal by about 40 meV per Sc atom), fcc In and trigonal Te.", "No lower state came from starting with parallel spins.", "It has no gap, as the valence and conduction bands overlap, by at least 0.22 eV.", "In VASP's r²SCAN it has no gap with spin–orbit coupling, as the valence and conduction bands overlap by at least 0.30 eV. Without it there is none, as they overlap by at least 0.22 eV. The two overlaps come from different k-points, so a change in them needn't all be the coupling's."], "on_the_method": {"known_error": "On compounds with a large volume per atom in our tests, it missed measured formation enthalpies by 0.06 eV per atom and volumes by 1.7% on average. Its competing phases and elements may have used any of our builds. Put on one zero, their energies agreed within 0.13 meV per atom in nine of ten, but about one magnetic run in fifty ended in another state."}}, "run_times": {"relaxation_and_ground_state": ["The learned potential PET-OMat, first guess at the structure, which DFT may not use (12 atoms): 10 s on 4 vCPUs (AMD EPYC).", "Our DFT code, r²SCAN+rVV10 single point (12 atoms, 3×3×3 k-mesh, spin-polarised): 34 s on 4 vCPUs (Intel Xeon).", "Our DFT code, r²SCAN+rVV10 single point, 4 runs (12 atoms): from 5 s (128 k-points) to 15 s (100 k-points, spin-polarised, light settings) on 16 vCPUs, summing to 40 s.", "Our DFT code, r²SCAN+rVV10 relaxation, 2 runs (12 atoms): 7 s (48 k-points, 6 steps) and 33 s (240 k-points, 3 steps) on 16 vCPUs.", "Our DFT code, r²SCAN+rVV10 single point with band energies, 3 runs (12 atoms, 135 k-points): from 15 s (bands at 40 k-points) to 26 s (bands at 198 k-points) on 16 vCPUs (Intel Xeon), summing to 62 s."]}}